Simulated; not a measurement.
{"formula": "Zn2VN3", "space_group": "Cmc2_1", "property": "point defect", "of": {"defect": "interstitial V"}, "method": {"name": "HSE06 supercell at one k-point, with the atoms held where r²SCAN left them after a search in PBEsol, and corrected for its size", "program": "VASP 6.6.1, with our DFT code for the band gap and the permittivities, and pydefect 0.10.1 for the correction"}, "notes": ["Charges from +5 to −1 were calculated, in a supercell of 72 atoms whose images lie 9.5 Å apart. There, at one mean-value k-point, away from Γ, VASP relaxed 39 defect structures with PBEsol, and then, with r²SCAN, the best at each charge that the defect held. A relaxation stops, often at its first step in the second functional, once it is predicted to gain under 4 meV more in the first or 8 meV in the second, and that gain is counted. One that runs out of steps may have up to 50 meV left. The size correction (after Kumagai and Oba) uses a static permittivity of 14.6 to 17.3 by axis.", "VASP then ran HSE06 on five of the defect's structures and on the perfect cell, with the atoms held. Those are the states that were stable in r²SCAN or might become so, with any other spin that lay lowest in PBEsol but that neither of the two could hold, and the hybrid hasn't tested any other charge. The valence-band top is the perfect cell's highest level, moved by r²SCAN's step from its k-point to the true top, and the gap of 2.3 eV is HSE06's by our DFT code.", "Where V has a partly filled d or f shell, its levels are less sure, since its structures and spins come from semilocal functionals, and a hybrid too can misplace such a shell.", "Only its likeliest places were calculated, so a lower one may have been missed. Only the nearest neighbours are listed, so longer bonds may be left out.", "The remaining notes are on the crystal's structure and ground state.", "The gap in r²SCAN is typically 20 to 30% too narrow, by our tests."], "caution": "Some of these results are doubtful; see the notes after them.", "structure": {"cell": {"a": 9.475, "b": 5.555, "c": 5.225}, "sites": [["Zn", "8b", 0.1665, 0.1642, 0], ["V", "4a", 0, 0.337, 0.4885], ["N", "4a", 0, 0.3548, 0.8453], ["N", "8b", 0.1524, 0.1803, 0.3869]], "relaxed_in": "r²SCAN", "starting_structure": "a calculated one from the Materials Project"}, "values": {"host_band_gap_eV": 2.35, "stable_charges": [4, 3, 2, 1, 0], "further_charges_may_be_stable": true, "transition_levels": [{"charges": "+4/+3", "above_valence_band_eV": 0.63, "below_conduction_band_eV": 1.72}, {"charges": "+3/+2", "above_valence_band_eV": 1.24, "below_conduction_band_eV": 1.11}, {"charges": "+2/+1", "above_valence_band_eV": 1.71, "below_conduction_band_eV": 0.64}, {"charges": "+1/0", "above_valence_band_eV": null, "below_conduction_band_eV": null}]}, "ground_state": {"method": "r²SCAN", "program": "our DFT code", "energy_above_hull_meV_per_atom": 0, "magnetic_order": "none"}, "notes_on_the_results": {"notes": ["As the Fermi level rises through the gap, the defect's charge goes from +4 to +3, then +2, then +1, then 0. (+4/+3) lies 0.63 eV above the valence-band top and 1.72 eV below the conduction-band bottom. (+3/+2) lies 1.24 eV above the valence-band top and 1.11 eV below the conduction-band bottom. (+2/+1) lies 1.71 eV above the valence-band top and 0.64 eV below the conduction-band bottom. (+1/0) isn't settled: at a charge of 0, a further electron may well be held like the one before it, but this method can't show by how much. It isn't known whether the defect can turn negative.", "Counting from the valence-band top, the study from r²SCAN's energies, in the same gap, has (+4/+3) at 0.68 eV; (+3/+2) at 1.33 eV; (+2/+1) at 1.78 eV; (+1/0) not settled.", "At a charge of +3, with two unpaired electrons and 77% of the atoms' spin on three V, it has 4 N at 1.73 to 2.10 Å, and one V atom has moved 1.1 Å away from it. At a charge of +2, with three unpaired electrons and 41% of the atoms' spin on one V, it has 5 N at 1.79 to 2.14 Å, and one V atom has moved 1.1 Å away from it. At a charge of +4, with one unpaired electron and 77% of the atoms' spin on one V, it has 5 N at 1.73 to 2.10 Å, and one V atom has moved 1.1 Å away from it. At a charge of +1, with four unpaired electrons and 53% of the atoms' spin on two V, it has 5 N at 1.83 to 2.13 Å, and one V atom has moved 1.1 Å away from it.", "At a charge of 0, HSE06 leaves a force of 1.6 eV/Å, net of any in the perfect cell, on an atom of a localised state that misses being stable by 0.23 eV, so that state might gain up to some tenths of an eV by relaxing.", "These further numbers aren't settled. By HSE06's own states, at +4, +3, +2, +1 and 0, (+1/0) lies 0.19 eV inside the conduction band.", "In r²SCAN another spin lay about as low at a charge of +1. The hybrid may not have been run with that spin, so such a charge may be more stable than it seems here."], "on_the_method": {"known_error": "This sort of defect wasn't checked systematically, but donors' levels deeper than 0.1 eV were 0.3 eV from measured ones on average, and anion vacancies' 0.5 eV."}}, "run_times": {"this_property": ["Our DFT code, r²SCAN single point (12 atoms, 72 k-points): 14 s on 4 vCPUs (Intel Xeon).", "Our DFT code, HSE06 single point with band energies (12 atoms, 5×5×5 k-mesh, bands at 5 k-points): 86 s on 16 vCPUs (AMD EPYC).", "Our DFT code, r²SCAN single point with band energies (12 atoms, 126 k-points, bands at 4 k-points): 11 s on 4 vCPUs (Intel Xeon 6975P-C).", "Our DFT code, r²SCAN DFPT Γ-point phonons, permittivity and Born charges with their ground state (12 atoms, 5×5×5 k-mesh, further k-points of its own for the field's response): 2.1 min on 4 vCPUs (Intel Xeon 6975P-C).", "pydefect, finite-size charge corrections, 48 runs: 2 to 4 s each on 4 vCPUs, summing to 1.8 min.", "Its runs, timed or not, include those on the perfect crystal, and the semilocal search for the defect's structures."]}}